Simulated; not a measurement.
{"formula": "C6H3N3O9", "space_group": "P2_1", "property": "spin–orbit splittings at the band edges", "method": {"name": "r²SCAN with spin–orbit coupling", "program": "dft", "known_error": "In our tests on 11 semiconductors with no atom heavier than tellurium, r²SCAN's split-off energies were typically 5% under the measured ones (in Carrier and Wei, arXiv:cond-mat/0403409), while its gaps are usually too narrow, and its spin splittings have had only one test against measurement (Sakano et al., arXiv:1205.3005)."}, "notes": ["The bands, and so the gap, were made self-consistent with spin–orbit coupling, with no atom moved.", "Coordinates of k are in the reciprocal axes of the conventional cell.", "The remaining notes are on the crystal's structure and ground state.", "In a crystal of molecules, the gap in r²SCAN+rVV10 was typically 35 to 45% narrower than by G₀W₀ in our tests."], "values": {"r²SCAN_gap_without_the_coupling_eV": 2.48, "r²SCAN_gap_with_the_coupling_eV": 2.48, "valence_top_at": "Γ", "conduction_bottom_at": "zone-boundary point k = (0.5, 0, −0.5)", "valence_spin_splitting_meV": 0, "valence_spin_splitting_coefficient_α_eV_Å": "under 0.05", "conduction_spin_splitting_meV": 0, "conduction_spin_splitting_coefficient_α_eV_Å": "under 0.05"}, "structure": {"cell": {"a": 8.057, "b": 6.166, "c": 9.035, "beta": 108.01}, "sites": [["C", "2a", 0.0562, 0, 0.181], ["C", "2a", 0.0661, 0.8833, 0.715], ["C", "2a", 0.1159, 0.3453, 0.3297], ["C", "2a", 0.121, 0.5505, 0.866], ["C", "2a", 0.1754, 0.1486, 0.28], ["C", "2a", 0.1859, 0.7354, 0.8126], ["H", "2a", 0.2385, 0.8191, 0.1713], ["H", "2a", 0.3435, 0.42, 0.4416], ["H", "2a", 0.3787, 0.8878, 0.7949], ["O", "2a", 0.0358, 0.2186, 0.5999], ["O", "2a", 0.1079, 0.8242, 0.1276], ["O", "2a", 0.2241, 0.4845, 0.4168], ["O", "2a", 0.2319, 0.2182, 0.9642], ["O", "2a", 0.29, 0.0681, 0.6643], ["O", "2a", 0.3388, 0.506, 0.0969], ["O", "2a", 0.3546, 0.7626, 0.8554], ["O", "2a", 0.4084, 0.9333, 0.2801], ["O", "2a", 0.4617, 0.2308, 0.411], ["N", "2a", 0.132, 0.0671, 0.6565], ["N", "2a", 0.2398, 0.4152, 0.9823], ["N", "2a", 0.3553, 0.1025, 0.3252]], "relaxed_in": "r²SCAN+rVV10", "starting_structure": "a measured one from the Crystallography Open Database"}, "ground_state": {"method": "r²SCAN+rVV10", "program": "dft", "energy_above_hull_meV_per_atom": 625, "magnetic_order": "none"}, "notes_on_the_results": {"notes": ["Without the coupling, neither edge is a threefold level that lies clear of the other bands, so no split-off energy is given.", "Spins at the valence edge: the band's two branches lie within 1 meV of each other. Near Γ they have no splitting that is linear in k, or one with a coefficient under 0.05 eV Å.", "Spins at the conduction edge: the band's two branches lie within 1 meV of each other. Near the zone-boundary point k = (0.5, 0, −0.5) they have no splitting that is linear in k, or one with a coefficient under 0.05 eV Å.", "The remaining notes are on the crystal's structure and ground state.", "Its volume ends 7% smaller and its cell's c ends 7% shorter than in the measured structure from which it began. The calculation leaves out thermal and zero-point expansion."]}, "run_times": {"this_property": ["r²SCAN single point (42 atoms, 24 k-points): 29 s on 4 vCPUs (Intel Xeon).", "r²SCAN single point (42 atoms, 100 k-points): 16 s on 16 vCPUs (AMD EPYC).", "r²SCAN single point with band energies, 2 runs (42 atoms, 24 k-points): 16 s (bands at 26 k-points) and 21 s (bands at 76 k-points) on 16 vCPUs (AMD EPYC).", "r²SCAN+SOC single point with band energies (42 atoms, 24 k-points, with a search for the band edges over many further k-points): 63 s on 16 vCPUs (AMD EPYC).", "Together these used 33 vCPU-minutes."]}}